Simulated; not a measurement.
{"formula": "Ti2Fe2CoIrAl2", "space_group": "P-4m2", "property": "magnetic ground state among collinear orders", "method": {"name": "r²SCAN", "program": "dft", "known_error": "On insulators without a U in our tests, it told rightly whether a magnet has a net moment or is an antiferromagnet in 124 of 135, missed measured ordered moments by 0.4 μB on average, and gave an order to 9 of 22 that really have none. Its competing phases and elements may have used any of our builds. Put on one zero, their energies agreed within 0.13 meV per atom in nine of ten, but about one magnetic run in fifty ended in another state."}, "notes": ["The values leave out spin–orbit coupling.", "r²SCAN puts the magnetic metals Cr, Fe and Co too low in energy beside many of their compounds, so one that has been made can seem unstable, most of all where that element is among its competing phases.", "In an intermetallic compound, boride, carbide or silicide of a transition metal, the gap in r²SCAN can be too wide as well as too narrow."], "structure": {"cell": {"a": 4.141, "c": 5.865}, "sites": [["Ti", "2g", 0, 0.5, 0.2421], ["Fe", "1a", 0, 0, 0], ["Fe", "1c", 0.5, 0.5, 0.5], ["Co", "1b", 0.5, 0.5, 0], ["Ir", "1d", 0, 0, 0.5], ["Al", "2g", 0, 0.5, 0.7546]], "relaxed_in": "r²SCAN", "starting_structure": "a calculated one from the Open Quantum Materials Database"}, "values": {"magnetic_order": "none", "kind_of_order_is_decided_in_this_method": true, "net_moment_μB_per_formula_unit": 0.0}, "ground_state": {"method": "r²SCAN", "program": "dft", "energy_above_hull_meV_per_atom": 11}, "notes_on_the_results": {"notes": ["No lower state came from starting with parallel or opposed spins."]}}